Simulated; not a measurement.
{"formula": "Mg14AlSi", "space_group": "P-6m2", "property": "relaxed structure and formation energy", "method": {"name": "r²SCAN", "program": "dft", "known_error": "On alloys and other crystals with few anions or none in our tests, it missed measured formation enthalpies by 0.05 eV per atom and volumes by 1.5% on average. Its competing phases and elements may have used any of our builds. Put on one zero, their energies agreed within 0.13 meV per atom in nine of ten, but about one magnetic run in fifty ended in another state."}, "notes": ["A learned potential took the relaxation's first steps, and DFT finished it. No distortion of lower symmetry was looked for, except any that an order of spins or orbitals brings, so the crystal may be unstable against one.", "The hull is built from a list of measured and predicted phases of these elements, in the same method. Most of those were relaxed by a learned potential and then loosely by DFT, which in a few left the potential's cell as it was.", "The states at the Fermi level are averaged over about 0.1 eV.", "A label such as Mg1 counts that element's sites, in the structure's order.", "The formation energy is relative to hcp Mg, fcc Al and diamond Si.", "The relaxed crystal is itself among the listed phases, one from the Materials Project."], "caution": "Some of these results are doubtful; see the notes after them.", "values": {"formation_energy_eV_per_atom": 0.035, "energy_above_hull_meV_per_atom": 76, "cohesive_energy_eV_per_atom": 1.98, "band_gap_eV": 0.0, "states_at_fermi_level_per_eV_per_atom": 0.4, "unenhanced_sommerfeld_coefficient_mJ_per_K2_per_mol_of_atoms": 0.95, "density_g_per_cm3": 1.93, "volume_Å3_per_atom": 21.27, "magnetic_order": "none", "dimensions_of_bonding": 3, "is_polar": false, "nearest_neighbours_Å": {"Mg–Mg": 3.06, "Mg–Si": 3.06, "Mg–Al": 3.11}, "neighbours": {"Mg1": "12 Mg (6 at 3.10 and 6 at 3.12 Å) [anticuboctahedron]", "Mg2": "10 Mg at 3.10 to 3.14 Å and 2 Al at 3.12 Å [anticuboctahedron]", "Mg3": "10 Mg (6 at 3.09, 2 at 3.10 and 2 at 3.14 Å) and 2 Si at 3.12 Å [anticuboctahedron]", "Mg4": "1 Si at 3.06 Å, 10 Mg at 3.06 to 3.17 Å and 1 Al at 3.11 Å", "Al": "12 Mg (6 at 3.11 and 6 at 3.12 Å) [anticuboctahedron]", "Si": "12 Mg (6 at 3.06 and 6 at 3.12 Å) [anticuboctahedron]"}, "lowest_mixture_of_other_formulas": [{"formula": "Mg", "share_of_atoms": 0.656}, {"formula": "Mg2Si", "space_group": "Fm-3m", "share_of_atoms": 0.188, "formation_energy_eV_per_atom": -0.204, "structure_is_from": "the Materials Project"}, {"formula": "Mg3Al2", "space_group": "P4_132", "share_of_atoms": 0.156, "formation_energy_eV_per_atom": -0.018, "structure_is_from": "OQMD"}], "energy_above_that_mixture_meV_per_atom": 76}, "structure": {"cell": {"a": 6.234, "c": 10.114}, "sites": [["Mg", "2g", 0, 0, 0.2491], ["Mg", "3j", 0.8329, 0.1671, 0], ["Mg", "3k", 0.8347, 0.1653, 0.5], ["Mg", "6n", 0.4972, 0.5028, 0.2533], ["Al", "1c", "1/3", "2/3", 0], ["Si", "1d", "1/3", "2/3", 0.5]], "relaxed_in": "r²SCAN", "before_relaxation": {"source": "a calculated one from the Alexandria database", "space_group": "P-6m2", "cell": {"a": 6.324, "c": 9.986}, "sites": [["Mg", "2g", 0, 0, 0.2507], ["Mg", "3j", 0.8327, 0.1673, 0], ["Mg", "3k", 0.8343, 0.1657, 0.5], ["Mg", "6n", 0.4967, 0.5033, 0.2554], ["Al", "1c", "1/3", "2/3", 0], ["Si", "1d", "1/3", "2/3", 0.5]]}}, "notes_on_the_results": {"notes": ["Learned potentials relaxed some other structures of this formula and put them higher, and DFT didn't calculate them, so one may still be lower. The nearest is in space group Amm2, and is estimated to lie about 5 meV per atom higher.", "No moments survive from a start with parallel spins."]}, "run_times": {"relaxation_and_ground_state": ["The learned potential PET-MAD, first guess at the structure, which DFT may not use (16 atoms): 13 s on 4 vCPUs (AMD EPYC).", "r²SCAN single point, 3 runs (16 atoms): from 24 s (144 k-points, light settings) to 51 s (144 k-points, spin-polarised, light settings) on 4 vCPUs (Intel Xeon), summing to 2.0 min.", "r²SCAN relaxation, 2 runs (16 atoms): 22 s (144 k-points, 6 steps) and 30 s (847 k-points, 4 steps) on 16 vCPUs (Intel Xeon).", "r²SCAN single point with band energies (16 atoms, 196 k-points, bands at 88 k-points): 25 s on 16 vCPUs (Intel Xeon).", "Together these used 29 vCPU-minutes."]}}